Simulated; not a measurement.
{"subject": "Diffusion of one Au adatom on Nb(110)", "series": ["Adatoms on Nb(110), in which the adatom changes", "Au adatoms on metals' bcc (110) faces, in which the substrate's metal changes"], "substrate": "The cell has Nb₆₄ and one adatom, in 11.41 × 11.41 Å at 109°, and is 22.5 Å high. It was cut from the bcc crystal (a = 3.294 Å in r²SCAN+rVV10), with close-packed rows along x, and its lowest 32 atoms are held. The clean slab was relaxed in each semilocal method, also from one random shake, which found nothing lower by over 0.02 eV. No other reconstruction was tried, whatever the real face does.", "method": {"r²SCAN+rVV10": "Plane-wave PAW in the DFT code, with a cutoff of 450 eV (the middle of a smooth one), 3 × 3 k-points centred on Γ, Gaussian smearing of 0.15 eV extrapolated to zero, and a dipole correction. Sites and saddles were run without spin, unless a test of each found a lower magnetic state. Each site and saddle is converged to 0.03 eV/Å on DFT's own forces, and each saddle's DFT curvature along its path is negative or nearly zero, unless a doubt says otherwise. Forces had an SCF tolerance of 1e-6 eV an atom, which is looser than the default. Each energy had the default, and the program's search for lower electronic states.", "PBEsol": "Converged in the same way at its own lattice constant (-0.7%), with a cutoff of 420 eV. Its points began at r²SCAN+rVV10's, and it had no search of its own for other sites or paths.", "RPBE": "Converged in the same way at its own lattice constant (+1.1%), with a cutoff of 420 eV. Its points began at r²SCAN+rVV10's, and it had no search of its own for other sites or paths.", "search": "The learned potential PET-MAD-S v1.6.0 and then PET-OMAD-S v1.0.0, corrected to this case's 11 r²SCAN+rVV10 points, proposed the structures. From 6 unlike places it found 1 site and traced 2 paths between sites, and 2 exchanges with one surface atom, of which DFT followed the lowest if it came within about 0.6 eV of the hops. Every energy here is DFT's, but which sites a saddle joins, and the stability of each point in other directions, rest on that corrected potential. An exchange that DFT didn't follow can still end far below the adatom's lowest site.", "left_out": "The energies have no zero-point or thermal part, and no spin–orbit coupling. The cell is neutral, and the surface has no defects but those named."}, "known_errors": ["Against 87 measured barriers on flat faces, mostly of metals, r²SCAN+rVV10's median error is 26% (0.08 eV), more often too high than too low, which misses our mark of 20%. Between cases that share an adatom or a substrate and differ by over 0.1 eV, it has the right order in 169 of 186 pairs, with a mean error of 47% of the mean difference. The measurements have errors too, and those of different laboratories sometimes differ severalfold. On the 67 that all three have, the median errors are 25% in r²SCAN+rVV10, 26% in PBEsol and 19% in RPBE.", "Against 26 measured adsorption energies of metal atoms, nearly all on metals, r²SCAN+rVV10's median error is 26% (0.53 eV; always guessing the measured median gives 15%), and it binds too strongly in 21. That misses our mark of 10%.", "A harder search from other starts, begun on another potential, was made for 24 random cases of this sort. It changed none of 31 barriers by over 0.03 eV, and 2 more had a value in only one of the searches. Rearranged structures are only met by chance, and it met one over 0.1 eV below the usual search's lowest in 1 of those cases. In one its lowest site was 1.6 eV (20%) higher.", "In 15 random cases on flat metals, two more layers with a finer k-mesh and more vacuum changed barriers by a mean of 0.01 eV (2% of their mean size) and at most 0.03 eV, and adsorption energies by a mean of 0.04 eV (1% or less of their mean size) and at most 0.14 eV. In 1 case the larger cell gave no barrier. In one more the two cells' lowest sites were unlike structures, 2.8 eV apart.", "In 11 random cases on flat metals, a wider cell changed barriers by a mean of 0.01 eV (3% of their mean size) and at most 0.07 eV, and adsorption energies by a mean of 0.04 eV (1% of their mean size) and at most 0.11 eV. In one more the two cells' lowest sites were unlike structures, 1.1 eV apart."], "meanings": "An adsorption energy is from the clean slab and the free atom, and is negative where the atom binds. A barrier for hopping is the highest saddle on the lowest route that was found from the adatom's lowest site to a copy of it, less that site's energy. A structure counts as rearranged, and not as a site, if an atom of the slab has left its place, or if the adatom lies over 2 Å below where it would touch the slab from above (by covalent radii).", "energies_eV": {"barrier for hopping, in the easiest direction": {"r²SCAN+rVV10": 0.354, "PBEsol": 0.355, "RPBE": 0.29}, "adsorption energy": {"r²SCAN+rVV10": -4.452, "PBEsol": -4.323, "RPBE": -3.435}}, "agreement_between_methods": ["The barrier for hopping spans 0.065 eV among these 3 methods, or 20% of their mean size.", "The adsorption energy spans 1.017 eV among these 3 methods, or 25% of their mean size.", "They agree on the sign of each energy that more than one of them gives."], "rates_per_second": {"about": "At 25, 100, 250 and 400 °C, for crossing one copy of that saddle from the site that its barrier counts from, by transition-state theory with no tunnelling or recrossing. Every method takes r²SCAN+rVV10's prefactors, which treat the adatom alone, on a held slab, as a quantum harmonic oscillator. The prefactors haven't been checked against measurements, and an error of 0.1 eV in a barrier changes a rate 49-fold at 25 °C and 5.6-fold at 400 °C.", "hopping, in the easiest direction": {"prefactor": "7.7e11, 7.7e11, 7.7e11, 7.7e11 (from vibrations of 0.8, 2.1 and 3.3 THz at the site, and 2.1 and 3.4 THz across the saddle)", "r²SCAN+rVV10": "8.0e5, 1.3e7, 3.0e8, 1.7e9", "PBEsol": "7.7e5, 1.2e7, 2.9e8, 1.7e9", "RPBE": "9.6e6, 9.3e7, 1.2e9, 5.2e9", "fastest_over_slowest": "13, 7.5, 4.2, 3.1"}}, "routes_in_r²SCAN+rVV10": {"barrier for hopping, in the easiest direction": "Routes of this height span the whole plane. On the corrected potential one of them has 1 move, of 2.9 Å, and advances by (2.9, 0.0) Å."}, "sites_and_saddles_in_r²SCAN+rVV10": {"lowest site": {"place": "a long bridge (the lattice's own site)", "nearest_neighbours_A": "2 Nb at 2.69, 2 Nb at 3.05", "height_over_the_clean_slab's_outermost_atom_A": 2.07, "most_displaced_atom_of_the_slab": "Nb, by 0.10 Å", "adatom's_Bader_charge_e": -0.72, "adatom's_Hirshfeld_moment_muB": 0.0, "change_in_the_work_function_eV": -0.14, "atoms_around_the_adatom_A": "Au 0.00 0.00 0.00; Nb -1.01 -1.42 -2.05; Nb 1.01 1.42 -2.05; Nb -1.88 1.33 -2.00; Nb 1.88 -1.33 -2.00; Nb 0.00 0.00 -4.27"}, "saddle of the hop": {"energy_over_the_lowest_site_eV": 0.354, "place": "a short bridge", "nearest_neighbours_A": "2 Nb at 2.65", "height_over_the_clean_slab's_outermost_atom_A": 2.12, "most_displaced_atom_of_the_slab": "Nb, by 0.14 Å", "adatom's_Bader_charge_e": -0.73, "adatom's_Hirshfeld_moment_muB": 0.0, "change_in_the_work_function_eV": -0.12, "adatom's_rough_share_of_the_motion_along_the_path": 0.96, "atoms_around_the_adatom_A": "Au 0.00 0.00 0.00; Nb -0.55 1.46 -2.15; Nb 0.55 -1.46 -2.15; Nb 2.34 1.32 -2.03; Nb -2.34 -1.32 -2.03; Nb 3.35 -1.38 -2.10; Nb -3.35 1.38 -2.10"}}, "clean_surface": {"work_function_eV": {"r²SCAN+rVV10": 4.67, "PBEsol": 4.6, "RPBE": 4.35}, "top_layer's_d_band_centre_from_the_Fermi_level_eV": {"r²SCAN+rVV10": {"Nb": 0.98}}}, "free_atom": {"moment_muB": {"r²SCAN+rVV10": 1.0, "PBEsol": 1.0, "RPBE": 1.0}}, "run_times": ["r²SCAN+rVV10 relaxation of a bulk metal in the DFT code (1 atoms): 10 s on 8 vCPUs (AMD EPYC).", "r²SCAN+rVV10 relaxation of a clean slab (64 atoms): 424 s on 16 vCPUs (AMD EPYC).", "search for sites and paths on the learned potential PET-MAD-S v1.6.0 (65 atoms): 124 s on 8 vCPUs (Intel Xeon).", "r²SCAN+rVV10 single points that steer the search in the DFT code, 2 runs (65 atoms): 14 to 16 s each on one H100.", "search for sites and paths on the learned potential PET-OMAD-S v1.0.0, corrected to the DFT points so far, 3 runs (65 atoms): 91 to 172 s each on 8 vCPUs (AMD EPYC, Intel Xeon).", "r²SCAN+rVV10 points that settle a minimum, and its search for lower states, in the DFT code (65 atoms): 51 s on one H100.", "r²SCAN+rVV10 points that settle a saddle, and its search for lower states, in the DFT code (65 atoms): 48 s on one H100.", "r²SCAN+rVV10 single point of a clean slab, with the search for lower states, in the DFT code (64 atoms): 1,320 s on 16 vCPUs (Intel Xeon).", "r²SCAN+rVV10 states of a free atom in the DFT code (1 atoms): 21 s on 8 vCPUs (AMD EPYC).", "r²SCAN+rVV10 single points for the adatom's vibrations in the DFT code, 2 runs (65 atoms): 21 to 23 s each on one H100.", "PBEsol relaxation of a bulk metal in the DFT code (1 atoms): 8 s on 8 vCPUs (AMD EPYC).", "PBEsol relaxation of a clean slab, 2 runs (64 atoms): 22 to 318 s each on 16 vCPUs (AMD EPYC).", "PBEsol single point of a clean slab, with the search for lower states, in the DFT code (64 atoms): 333 s on 16 vCPUs (AMD EPYC).", "PBEsol states of a free atom in the DFT code (1 atoms): 10 s on 8 vCPUs (AMD EPYC).", "PBEsol points that settle a minimum, and its search for lower states, in the DFT code (65 atoms): 25 s on one H100.", "PBEsol points that settle a saddle, and its search for lower states, in the DFT code (65 atoms): 25 s on one H100.", "RPBE relaxation of a bulk metal in the DFT code (1 atoms): 8 s on 8 vCPUs (AMD EPYC).", "RPBE relaxation of a clean slab, 2 runs (64 atoms): 37 to 348 s each on 16 vCPUs (AMD EPYC).", "RPBE single point of a clean slab, with the search for lower states, in the DFT code (64 atoms): 356 s on 16 vCPUs (AMD EPYC).", "RPBE states of a free atom in the DFT code (1 atoms): 9 s on 8 vCPUs (AMD EPYC).", "RPBE points that settle a minimum, and its search for lower states, in the DFT code (65 atoms): 28 s on one H100.", "RPBE points that settle a saddle, and its search for lower states, in the DFT code (65 atoms): 34 s on one H100."]}